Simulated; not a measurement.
{"conductor": "Mo (bcc)", "grain_boundary": "asymmetric 35.4° boundary (1 -4 1)/(-11 -4 5) (Σ27)", "guest": "O", "series": ["One O atom in each repeat of the asymmetric 35.4° boundary (1 -4 1)/(-11 -4 5) (Σ27) of Mo (bcc)"], "method_of_the_energies": "Plane-wave PAW DFT in our DFT code, at 0 K, without vibrations or spin–orbit coupling. The periodic cell has 250 atoms, and two boundaries about 16 Å apart, which an inversion makes alike. r²SCAN relaxed its atoms (to 0.015 eV/Å, on a coarser mesh, and without the program's test for saddles) and its third vector. The energies are single points on a mesh of 16 k-points in the whole zone, in a single layer along the normal, with a Gaussian smearing of 0.15 eV extrapolated to none, and with the search for lower electronic states on. Those in PBEsol and RPBE are on r²SCAN's structures, scaled evenly to each method's own bulk volume. The plane waves fade out smoothly around 540 eV in r²SCAN, 510 eV in PBEsol and 510 eV in RPBE. The segregation energy is the cost of moving the guest to the boundary from the perfect crystal, so a negative one favours the boundary. In the perfect crystal the guest has the lowest of 3 forms that r²SCAN relaxed, in holes that a learned potential proposed or in an atom's place. That cell is fixed, and has 144 sites and 64 k-points. Any of the host's atoms that are gained or lost count at the bulk's energy. The clean boundary has the same cutoffs and k-points.", "method_of_the_resistance": "Landauer transmission at zero bias between two semi-infinite perfect crystals, from plane-wave PAW DFT in our DFT code, in r²SCAN, PBEsol and LAK (the meta-GGA of Lebeda, Aschebrock and Kümmel), all on one structure. The junction's potential comes from a slab of 367 atoms, with about 15 Å or more of each crystal, k-points that span 38 Å or more, a Gaussian smearing of 0.1 eV and no search for lower electronic states. Each crystal's potential comes from a bulk run of its own. The plane waves fade out smoothly around 540 eV in r²SCAN, 510 eV in PBEsol and 570 eV in LAK. The conductance per area, G, is averaged over the electrons' energies at 300 K, with the atoms at rest, and is summed over 42 inequivalent k-points in r²SCAN, on a fixed mesh of 10×8. With G₁ and G₂ the perfect crystals' ballistic conductances, the specific resistance is 1/G − (1/G₁ + 1/G₂)/2, a formula that takes the arriving electrons' directions to be randomised. 1 fΩ m² is 10⁻¹⁵ Ω m². The junction is one boundary of the periodic cell, cut midway to the next on each side, and not relaxed again. The program's second, refined self-consistent run was left out.", "structure_found_by": "The clean boundary is the lowest that r²SCAN relaxed after a search on learned potentials. The learned potential PET-MAD relaxed one O atom in each of 211 of the boundary's holes, which gave 87 unlike sites that lie within 4 Å of its plane and beside a disturbed atom. This series takes that potential's three lowest, and others spread evenly over its ranks. This one was number 74 from the lowest, and r²SCAN relaxed it, with no annealing. The guests repeat with the cell.", "tests": "For three lone O and C atoms at such boundaries in Ru and Cu, finer meshes at the boundary changed the segregation energy by at most 0.025 eV (2.5%). A finer sum over k-points, with 15 Å of each crystal in place of 11, changed the added resistance by at most 3% of itself. Thicker grains weren't tested with a guest. Without one, grains about 1.7 times as thick changed the resistance by 7% in MoSi2, by 4% in Cu and by under 2% in seven other conductors. On 15 ordered grain boundaries in 11 conductors, 25 Å of each crystal in the slab changed the resistance by at most 0.5%. As a second code, SIESTA with TBtrans repeated 21 of our smaller general boundaries and faults in PBEsol, on the same structures and by the same formula. Of those, 9 had guests, and all were drawn at random. Our DFT code's whole resistance differed from SIESTA's by a median 0.9%, and by at most 19%.", "lab_check": "We found no usable measurement of what a known amount of an impurity adds to a boundary's resistance. On elemental metals' clean boundaries this method missed its lab check, as in earlier studies, since real polycrystals resisted up to several times as much. These energies haven't been compared with measurements.", "geometry": {"chosen": "At random, from the boundaries with unlike planes on the two sides that fit a small periodic cell, are turned by over 15° and lie over 10° from a symmetric one, leaving out those near Σ3 to Σ11. It stands for a general boundary, but isn't a draw from a real film's.", "lower grain": {"plane": "(1 -4 1)", "along_x": "[-1 -1 -3]"}, "upper grain": {"plane": "(-11 -4 5)", "along_x": "[-1 -1 -3]"}, "disorientation_deg": 35.4, "that_smallest_equivalent_rotation's_axis_from_the_boundary's_normal_deg": 18, "sigma": 27, "largest_strain_of_either_grain_in_the_plane_percent": 0.0, "r²SCAN_lattice_constants_A": [3.151, 3.151, 3.151]}, "guests_per_nm2": 0.79, "segregation_energy_eV": {"r²SCAN": -0.31, "PBEsol": -0.37, "RPBE": -0.31}, "resistance": {"r²SCAN": {"specific_resistance_fOhm_m2": 1.0, "conductance_per_fOhm_m2": 0.5486, "perfect_crystal's_ballistic_conductance_per_fOhm_m2": {"lower grain": 1.23, "upper grain": 1.21}, "percent_of_channels_reflected": {"lower grain": 55.3, "upper grain": 54.7}, "percent_that_must_reflect_for_want_of_a_channel_at_the_same_wavevector_of_this_cell": {"lower grain": 3.0, "upper grain": 2.0}, "change_in_the_resistance_on_every_other_k_point_percent": -0.2}, "PBEsol": {"specific_resistance_fOhm_m2": 0.96, "conductance_per_fOhm_m2": 0.5702, "perfect_crystal's_ballistic_conductance_per_fOhm_m2": {"lower grain": 1.27, "upper grain": 1.25}, "percent_of_channels_reflected": {"lower grain": 55.1, "upper grain": 54.4}, "percent_that_must_reflect_for_want_of_a_channel_at_the_same_wavevector_of_this_cell": {"lower grain": 3.0, "upper grain": 2.0}, "change_in_the_resistance_on_every_other_k_point_percent": 0.3}, "LAK": {"specific_resistance_fOhm_m2": 1.06, "conductance_per_fOhm_m2": 0.5229, "perfect_crystal's_ballistic_conductance_per_fOhm_m2": {"lower grain": 1.19, "upper grain": 1.16}, "percent_of_channels_reflected": {"lower grain": 55.9, "upper grain": 55.1}, "percent_that_must_reflect_for_want_of_a_channel_at_the_same_wavevector_of_this_cell": {"lower grain": 4.0, "upper grain": 2.0}, "change_in_the_resistance_on_every_other_k_point_percent": -0.7}}, "its_range_across_methods_as_percent_of_their_mean": 10.1, "resistivity_that_one_such_boundary_across_a_line_every_10_nm_would_add_uOhm_cm": {"r²SCAN": 10.0, "PBEsol": 9.6, "LAK": 10.6}, "the_clean_boundary": {"r²SCAN_energy_J_m2": 2.17, "specific_resistance_fOhm_m2": {"r²SCAN": 0.944, "PBEsol": 0.908, "LAK": 0.996}}, "added_resistance": {"fOhm_m2": {"r²SCAN": 0.058, "PBEsol": 0.051, "LAK": 0.065}, "as_percent_of_the_clean": {"r²SCAN": 6.2, "PBEsol": 5.7, "LAK": 6.6}, "agreement": "Every method has the resistance rise.", "fOhm_m2_on_every_other_k_point": {"r²SCAN": 0.058, "PBEsol": 0.052, "LAK": 0.064}}, "the_boundary": {"about": "In r²SCAN, against the perfect crystal with as many atoms. An atom is disturbed if its dozen or so nearest neighbours lie, as a root mean square, over 0.27 Å from their places on either side. Those counts, the distances and the holes are of the host's atoms alone. A guest's neighbours reach to 1.25 times its shortest bond to another element, allowing for the atoms' sizes.", "guests": [{"height_over_the_boundary's_plane_A": 3.3, "neighbours_A": [["Mo", 1.97], ["Mo", 1.97], ["Mo", 2.08], ["Mo", 2.2], ["Mo", 2.28], ["Mo", 2.42]], "Voronoi_volume_A3": 9.9, "Bader_charge_e": -1.28}], "the_guest_in_the_bulk": {"sort": "an added atom", "neighbours_A": [["Mo", 1.94], ["Mo", 1.94], ["Mo", 2.12], ["Mo", 2.2], ["Mo", 2.28], ["Mo", 2.42]], "Voronoi_volume_A3": 9.8, "Bader_charge_e": -1.28}, "farthest_that_a_host_atom_moved_A": 0.44, "with_the_guests": {"repeat's_area_A2": 126.3, "excess_volume_A3_per_A2": 0.26, "disturbed_atoms_per_nm2": 30.1, "thickness_of_their_layer_A": 6.3, "change_in_pairs_within_3.8_A_per_nm2": {"Mo–Mo": -8.7}, "shortest_distances_A": {"Mo–Mo": {"here": 2.41, "in_the_bulk": 2.73}}, "roomiest_hole's_distance_to_its_atoms_A": {"here": 2.28, "in_the_bulk": 1.76}}, "clean": {"repeat's_area_A2": 126.3, "excess_volume_A3_per_A2": 0.23, "disturbed_atoms_per_nm2": 28.5, "thickness_of_their_layer_A": 4.8, "change_in_pairs_within_3.8_A_per_nm2": {"Mo–Mo": -9.5}, "shortest_distances_A": {"Mo–Mo": {"here": 2.41, "in_the_bulk": 2.73}}, "roomiest_hole's_distance_to_its_atoms_A": {"here": 2.3, "in_the_bulk": 1.76}}}, "structure": {"repeat_in_the_plane_A": [[10.4499, 0.0, 0.0], [0.475, 12.0915, 0.0]], "lower_crystal": {"fills_the_heights_below_A": 0.0, "vectors_A": [[-1.9, -4.0305, 0.0], [5.225, 0.0, 0.0], [-2.85, -1.1196, 0.7426]], "atoms_A": [["Mo", 7.837, 8.621, -0.371]]}, "atoms_between_A": [["Mo", 3.097, 3.477, 0.328], ["Mo", 8.324, 3.474, 0.331], ["Mo", 6.887, 11.53, 0.379], ["Mo", 1.66, 11.53, 0.378], ["Mo", 4.978, 7.497, 0.401], ["Mo", 10.204, 7.495, 0.404], ["Mo", 0.25, 2.351, 1.084], ["Mo", 5.474, 2.352, 1.085], ["Mo", 2.128, 6.385, 1.132], ["Mo", 7.354, 6.385, 1.134], ["Mo", 4.034, 10.401, 1.155], ["Mo", 9.259, 10.399, 1.161], ["Mo", 2.615, 1.23, 1.819], ["Mo", 7.84, 1.23, 1.823], ["Mo", 4.502, 5.269, 1.834], ["Mo", 9.727, 5.269, 1.835], ["Mo", 6.398, 9.286, 1.9], ["Mo", 1.172, 9.285, 1.904], ["Mo", 1.658, 4.155, 2.538], ["Mo", 6.884, 4.156, 2.543], ["Mo", 10.219, 0.109, 2.594], ["Mo", 4.994, 0.109, 2.597], ["Mo", 3.536, 8.166, 2.648], ["Mo", 8.765, 8.169, 2.655], ["Mo", 4.051, 3.041, 3.274], ["Mo", 9.274, 3.042, 3.281], ["Mo", 2.608, 11.073, 3.349], ["Mo", 7.832, 11.074, 3.354], ["Mo", 5.899, 7.053, 3.376], ["Mo", 0.673, 7.054, 3.382], ["Mo", 6.478, 1.909, 4.027], ["Mo", 1.253, 1.908, 4.028], ["Mo", 3.044, 5.964, 4.094], ["Mo", 8.271, 5.956, 4.101], ["Mo", 4.982, 9.929, 4.133], ["Mo", 10.212, 9.929, 4.154], ["Mo", 8.825, 0.802, 4.756], ["Mo", 3.597, 0.805, 4.761], ["Mo", 5.401, 4.83, 4.768], ["Mo", 0.177, 4.826, 4.774], ["Mo", 7.301, 8.779, 4.901], ["Mo", 2.071, 8.787, 4.92], ["Mo", 2.64, 3.858, 5.426], ["Mo", 7.862, 3.862, 5.441], ["Mo", 1.246, 11.775, 5.528], ["Mo", 6.47, 11.773, 5.544], ["Mo", 4.415, 7.637, 5.694], ["Mo", 9.653, 7.637, 5.704], ["Mo", 5.167, 2.576, 6.11], ["Mo", 10.397, 2.563, 6.115], ["Mo", 3.476, 10.514, 6.236], ["Mo", 8.686, 10.502, 6.25], ["Mo", 6.589, 6.346, 6.42], ["Mo", 1.366, 6.33, 6.429], ["Mo", 7.823, 2.07, 7.095], ["Mo", 2.62, 2.131, 7.116], ["Mo", 5.998, 9.614, 7.249], ["Mo", 0.846, 9.732, 7.33], ["Mo", 4.371, 0.16, 7.535], ["Mo", 9.599, 0.149, 7.54], ["Mo", 3.945, 5.087, 7.551], ["Mo", 9.26, 5.149, 7.572], ["Mo", 8.007, 7.814, 7.771], ["Mo", 2.767, 7.827, 7.779], ["Mo", 5.275, 2.938, 8.495], ["Mo", 10.506, 2.931, 8.501], ["Mo", 6.73, 0.398, 8.523], ["Mo", 1.476, 0.442, 8.589], ["Mo", 5.031, 7.771, 8.834], ["Mo", 3.367, 10.301, 8.903], ["Mo", 10.264, 7.928, 8.912], ["Mo", 8.661, 10.31, 8.915], ["Mo", 1.17, 5.659, 9.128], ["Mo", 6.43, 5.623, 9.131], ["Mo", 7.738, 3.413, 9.49], ["Mo", 2.493, 3.375, 9.516], ["Mo", 5.741, 10.458, 9.807], ["Mo", 9.113, 1.091, 9.89], ["Mo", 3.857, 1.072, 9.901], ["Mo", 0.578, 10.802, 10.057], ["Mo", 7.301, 8.452, 10.265], ["Mo", 2.022, 8.49, 10.272], ["Mo", 3.494, 6.217, 10.403], ["Mo", 8.749, 6.229, 10.419], ["O", 5.738, 0.053, 10.699], ["Mo", 4.869, 3.982, 10.773], ["Mo", 10.109, 3.961, 10.775], ["Mo", 1.06, 1.579, 11.071], ["Mo", 6.392, 1.862, 11.109], ["Mo", 2.936, 11.332, 11.314], ["Mo", 8.171, 11.353, 11.323], ["Mo", 4.407, 8.997, 11.491], ["Mo", 9.647, 9.041, 11.518], ["Mo", 5.853, 6.732, 11.708], ["Mo", 0.633, 6.742, 11.719], ["Mo", 2.032, 4.452, 11.98], ["Mo", 7.292, 4.528, 12.001], ["Mo", 3.439, 2.159, 12.281], ["Mo", 8.693, 2.158, 12.29], ["Mo", 10.566, 11.88, 12.533], ["Mo", 5.318, 11.875, 12.555], ["Mo", 6.779, 9.538, 12.749], ["Mo", 1.556, 9.564, 12.766], ["Mo", 2.992, 7.263, 12.973], ["Mo", 8.232, 7.278, 12.988], ["Mo", 4.415, 4.991, 13.228], ["Mo", 9.65, 4.987, 13.233], ["Mo", 0.613, 2.658, 13.503], ["Mo", 5.827, 2.684, 13.514], ["Mo", 2.025, 0.329, 13.765], ["Mo", 7.26, 0.349, 13.777], ["Mo", 9.155, 10.101, 14.001], ["Mo", 3.935, 10.096, 14.004], ["Mo", 10.591, 7.797, 14.235], ["Mo", 5.362, 7.793, 14.236], ["Mo", 1.569, 5.501, 14.471], ["Mo", 6.79, 5.508, 14.473], ["Mo", 2.976, 3.195, 14.726], ["Mo", 8.214, 3.204, 14.737], ["Mo", 9.634, 0.861, 14.987], ["Mo", 4.399, 0.859, 14.989], ["Mo", 6.307, 10.633, 15.233], ["Mo", 1.093, 10.63, 15.233], ["Mo", 7.727, 8.325, 15.48], ["Mo", 2.509, 8.32, 15.49]], "upper_crystal": {"fills_the_heights_above_A": 15.604, "vectors_A": [[-5.225, 0.0, 0.0], [-0.475, -12.0915, 0.0], [1.425, -2.3138, 0.2475]], "atoms_A": [["Mo", 2.509, 8.332, 15.48]]}}, "run_times": ["relaxations of the guest in the boundary's holes, on the learned potential PET-MAD (250 atoms): 945 s on 32 vCPUs (AMD EPYC).", "r²SCAN relaxation of the boundary with its guest, in our DFT code (250 atoms): 26 s on one H200.", "r²SCAN single points of the grains' perfect crystals, in our DFT code, 2 runs (1 atoms): 8 to 16 s each on one H200.", "r²SCAN relaxation of the clean boundary, in our DFT code (248 atoms): 13 s on one H200.", "relaxations of the guest in the perfect crystal's holes, on the learned potential PET-MAD (145 atoms): 72 s on 32 vCPUs (AMD EPYC).", "r²SCAN relaxation of the guest in the perfect crystal, in our DFT code, 3 runs (144 to 145 atoms): 22 to 33 s each on one H200.", "r²SCAN single point of the perfect supercell, in our DFT code, 2 runs (144 atoms): 8 to 79 s each on one H200.", "r²SCAN single point of the guest in the perfect crystal, in our DFT code (145 atoms): 90 s on one H200.", "PBEsol relaxation of the bulk, in our DFT code (1 atoms): 7 s on 16 vCPUs (AMD EPYC).", "PBEsol single point of the guest in the perfect crystal, in our DFT code (145 atoms): 57 s on one H200.", "PBEsol single point of the perfect supercell, in our DFT code (144 atoms): 38 s on one H200.", "RPBE relaxation of the bulk, in our DFT code (1 atoms): 9 s on 16 vCPUs (AMD EPYC).", "RPBE single point of the guest in the perfect crystal, in our DFT code (145 atoms): 58 s on one H200.", "RPBE single point of the perfect supercell, in our DFT code (144 atoms): 38 s on one H200.", "r²SCAN single point of the bicrystal with its guests, in our DFT code (250 atoms): 187 s on one H200.", "PBEsol single point of the bicrystal with its guests, in our DFT code (250 atoms): 96 s on one H200.", "PBEsol single points of the grains' perfect crystals, in our DFT code (1 atoms): 12 s on one H200.", "RPBE single point of the bicrystal with its guests, in our DFT code (250 atoms): 98 s on one H200.", "RPBE single points of the grains' perfect crystals, in our DFT code (1 atoms): 26 s on one H200.", "r²SCAN single point of the bicrystal, in our DFT code (248 atoms): 186 s on one H200.", "PBEsol single point of the bicrystal, in our DFT code (248 atoms): 91 s on one H200.", "RPBE single point of the bicrystal, in our DFT code (248 atoms): 102 s on one H200.", "r²SCAN transmission in our DFT code, 2 runs (366 to 367 atoms): 341 to 359 s each on one H200.", "PBEsol transmission in our DFT code, 2 runs (366 to 367 atoms): 310 to 330 s each on one H200.", "LAK transmission in our DFT code, 2 runs (366 to 367 atoms): 398 to 399 s each on one H200.", "r²SCAN relaxation of the boundary with its guests taken out again, in our DFT code (248 atoms): 24 s on one H100."]}